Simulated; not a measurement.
{"title": "First ligand exchange, on hydroxylated β-Ga₂O₃(010), with 5.8 terminal OH and 5.8 bridging OH per nm²: HfCl₄ binds at O–H and loses Cl as HCl", "sort": "first ligand exchange", "process": "Steps of this sort occur in a precursor's half-cycle of atomic layer deposition. These molecules and this surface are one of many combinations that were calculated for comparison, and need not be a working process.", "equation": "O–H* + HfCl₄ → O–HfCl₃* + HCl", "notation": "A star marks what is bound to the surface.", "surface": "hydroxylated β-Ga₂O₃(010), with 5.8 terminal OH and 5.8 bridging OH per nm²", "molecules": ["HfCl₄, hafnium tetrachloride", "HCl, hydrogen chloride"], "series": [{"series": "on several surfaces: HfCl₄ binds at X–H and loses Cl as HCl", "what_changes": "the surface", "here": "hydroxylated β-Ga₂O₃(010), with 5.8 terminal OH and 5.8 bridging OH per nm²"}, {"series": "on hydroxylated β-Ga₂O₃(010), with 5.8 terminal OH and 5.8 bridging OH per nm²: MCl₄ binds at O–H and loses Cl as HCl", "what_changes": "the central atom M", "here": "Hf"}, {"series": "on hydroxylated β-Ga₂O₃(010), with 5.8 terminal OH and 5.8 bridging OH per nm²: HfL₄ binds at O–H and loses L as HL", "what_changes": "the ligand L", "here": "Cl"}], "method": {"slab": "The slab was cut from the bulk crystal, with 6 planes, of which the lowest 2 are held. Water was split on it, at places that were sought with the learned potential PET-MAD and ranked in r²SCAN+rVV10. Its back has the same ending, which is held too. The cell has r²SCAN+rVV10's own lattice constants. For this record DFT relaxed all but the 64 held atoms of the slab's 168 (Ga₄₈H₃₂O₈₈), in a periodic cell of 11.59 by 12.21 Å at 104° (1.37 nm²) that is 27.5 Å high.", "dft": "Plane-wave PAW DFT in our DFT code, with a cutoff of 540 eV (around which the plane waves fade out), the Γ point alone, Gaussian smearing of 0.01 eV and a dipole correction. Each gas is one molecule in a box, at the same cutoff. Structures were converged on r²SCAN+rVV10's own forces, to 0.03 eV/Å unless a doubt says otherwise, by our optimiser, in which a learned potential only chooses the next point. Each energy is then a single point with a search for lower electronic states, magnetic ones included. The values in HSE06-D3(BJ), rev-vdW-DF2, RPBE and ωB97M-V are such single points on r²SCAN+rVV10's structures, and not those methods' own minima or saddles. RPBE has no dispersion term, so can put a state that dispersion binds, as it does a large adsorbed molecule, far too high.", "search": "Paths were searched with the potential PET-MAD (PET-MAD-S 1.6, learned from r²SCAN without spin), with D3(BJ) added. From 32 choices of reacting atoms it relaxed 204 poses with the bonds half made, tried to climb from 32 of them to saddles, and drove the bonds from 20 other starts, and found 8 paths, repeats included. The choices were of these sorts: at an OH bonded to one Ga, with that group's own hydrogen; at an OH bonded to one Ga, with the proton of a neighbour, an OH bonded to one Ga; at an OH bonded to one Ga, with the proton of a neighbour, an OH bonded to two Ga; at an OH bonded to two Ga, with that group's own hydrogen, from a start that also touches an OH bonded to one Ga; at an OH bonded to one Ga, with that group's own hydrogen, from a start that also touches an OH bonded to two Ga. A second learned potential made 184 further searches for saddles and relaxed 200 poses of the adsorbed gas. 4 of the lowest paths were then tried in DFT. The record gives one that runs downhill from the gas if there is one, and otherwise the lowest, preferring those without side reactions. Each saddle has a negative curvature in DFT, and was followed down on both sides. A lower path, or another reaction altogether, may exist. Any barrier between the gas and the path's start wasn't searched for in DFT.", "zero_point_terms": "They are harmonic, from the vibrations of 12 atoms at and around the reacting bonds, with all the others held. Each is for r²SCAN+rVV10's own states, and needn't suit a method whose value is between others.", "warnings": "The optimiser's points go through the program's interface for dynamics, which can warn of a trajectory's energy whenever the search jumps to an unrelated structure. A real change of electronic state at a given structure shows against its single point, and is then listed as a doubt."}, "known_errors": ["This sort of step missed our check against measurements. Against 4 measured apparent activation energies, of silanes with silica's OH and of water with Al–CH₃, with zero-point terms added, r²SCAN+rVV10 was off by 0.27 eV on average (31% of their mean size), and too low in 2. On the same structures the error was 0.26 eV (30%) in HSE06-D3(BJ), 0.28 eV (33%) in rev-vdW-DF2, 0.48 eV (56%) in RPBE. Of 5 differences over 0.3 eV between those cases, r²SCAN+rVV10 had the right sign in 3, and was off by 0.45 eV (55%) on average. One reference was measured in supercritical CO₂, and one is our slope through two measured rates. No barrier of a metal precursor, or on a nitride, was checked. As a rough test of energies, one molecule's ligand exchanges in r²SCAN+rVV10 released this share of a whole cycle's measured heat, which includes the film's condensation: 72% for Al₂O₃.", "In 97 random steps of this kind, searched with one potential, a second search with twice the tries found a path more than 0.1 eV lower, or one with no barrier, in 16, where barriers averaged 0.9 eV. Three slower ones hadn't ended, and neither search can find a mechanism that wasn't among its routes.", "On our structures, mostly of non-metals, VASP's single points repeated 133 of r²SCAN+rVV10's barriers to 0.008 eV on average (1% of their mean size), and 159 reaction energies to 0.012 eV (1%). A finer k-mesh moved such values by under 0.01 eV on average (under 1%), and by 0.17 eV at most.", "Energies are electronic ones, extrapolated to no smearing, with no zero-point, thermal or entropy terms and no spin–orbit coupling. They hold for this slab and coverage, and the slab's size wasn't varied for this case."], "doubts": ["Some of these results are doubtful; see the notes after them."], "reacting_bonds": {"site_and_mechanism": "at an OH bonded to one Ga, with that group's own hydrogen, from a start that also touches an OH bonded to two Ga (as the search began, since a pair that it drew together doesn't meet on the path)", "bonds_to_form": ["H162–Cl171", "Hf169–O156"], "bonds_to_break": ["O156–H162"], "pairs_that_the_search_drew_together": ["Hf169–O138"], "bonds_free_to_break_or_stay": ["Hf169–Cl171"]}, "outcome": "One saddle was found on the path. The path's largest rise is from the adsorbed complex to the products apart.", "values": [{"quantity": "barrier"}, {"quantity": "saddle's energy from the gas"}, {"quantity": "reverse barrier"}, {"quantity": "largest rise", "definition": "Each method's own largest rise from one state to a later one, between the reactants and the products, among the states that it calculated. In r²SCAN+rVV10 it's from the adsorbed complex to the products apart.", "eV": {"r²SCAN+rVV10": 1.81, "HSE06-D3(BJ)": 1.81, "rev-vdW-DF2": 1.63, "RPBE": 1.56, "ωB97M-V": 1.77}, "agreement": "The slab's 4 methods with dispersion span 0.18 eV, or 10% of r²SCAN+rVV10's value.", "zero_point_term_to_add_eV": {"r²SCAN+rVV10": -0.14}}, {"quantity": "adsorption energy", "definition": "The energy of the adsorbed complex less that of the reactants apart. It's negative where the gas binds, before it reacts. Only places near the reacting sites were searched.", "eV": {"r²SCAN+rVV10": -2.58, "HSE06-D3(BJ)": -2.69, "rev-vdW-DF2": -2.18, "RPBE": -0.87, "ωB97M-V": -2.67}, "agreement": "The slab's 4 methods with dispersion agree on the sign, and span 0.51 eV, or 20% of r²SCAN+rVV10's value. RPBE, without dispersion, has the same sign as r²SCAN+rVV10.", "zero_point_term_to_add_eV": {"r²SCAN+rVV10": 0.02}}, {"quantity": "reaction energy", "definition": "The energy of the products apart less that of the reactants apart. It's negative where the step releases energy. The surface after was relaxed from this path's end, and may not be in its lowest form.", "eV": {"r²SCAN+rVV10": -0.76, "HSE06-D3(BJ)": -0.88, "rev-vdW-DF2": -0.54, "RPBE": 0.24, "ωB97M-V": -0.9}, "agreement": "The slab's 4 methods with dispersion agree on the sign, and span 0.36 eV, or 47% of r²SCAN+rVV10's value. RPBE, without dispersion, has the opposite sign to r²SCAN+rVV10.", "zero_point_term_to_add_eV": {"r²SCAN+rVV10": -0.12}}, {"quantity": "reaction energy to the lowest product found", "definition": "The same equation's energy, to the lowest product of a separate search over sites and conformers, which a learned potential proposed and DFT relaxed. No path to that product was calculated. This case's series take this value. Its route or site, before it relaxed: at an OH bonded to two Ga, with that group's own hydrogen, from a start that also touches an OH bonded to one Ga. In it O135 is bonded to Ga109, Ga127 and Hf169; O155 is bonded to H161, Ga127 and Hf169; Hf169 is bonded to O135, O153, O155, Cl170, Cl172 and Cl173.", "eV": {"r²SCAN+rVV10": -2.04, "HSE06-D3(BJ)": -2.13, "rev-vdW-DF2": -1.66, "RPBE": -0.49, "ωB97M-V": -2.28}, "agreement": "The slab's 4 methods with dispersion agree on the sign, and span 0.62 eV, or 30% of r²SCAN+rVV10's value. RPBE, without dispersion, has the same sign as r²SCAN+rVV10."}, {"quantity": "reaction energy before anything leaves", "definition": "The energy of the path's end less that of the reactants apart.", "eV": {"r²SCAN+rVV10": -0.98, "HSE06-D3(BJ)": -1.01, "rev-vdW-DF2": -0.67, "RPBE": 0.69, "ωB97M-V": -1.06}, "agreement": "The slab's 4 methods with dispersion agree on the sign, and span 0.39 eV, or 40% of r²SCAN+rVV10's value. RPBE, without dispersion, has the opposite sign to r²SCAN+rVV10.", "zero_point_term_to_add_eV": {"r²SCAN+rVV10": -0.06}}, {"quantity": "desorption energy of what leaves", "definition": "The energy of the products apart less that of the path's end. It includes the surface's relaxation afterwards, and no barrier to it was searched for.", "eV": {"r²SCAN+rVV10": 0.22, "HSE06-D3(BJ)": 0.13, "rev-vdW-DF2": 0.13, "RPBE": -0.45, "ωB97M-V": 0.15}, "agreement": "The slab's 4 methods with dispersion agree on the sign, and span 0.09 eV, or 41% of r²SCAN+rVV10's value. RPBE, without dispersion, has the opposite sign to r²SCAN+rVV10.", "zero_point_term_to_add_eV": {"r²SCAN+rVV10": -0.06}}], "states": {"about": "All of these are r²SCAN+rVV10's, unless a key names another method. An atom's number is its place in the cell, and a bonded neighbour is any atom within about 1.3 times the sum of the covalent radii, which at a saddle can be a mere contact. Energies count from the surface before the step, with any arriving gas far away. An imaginary wavenumber is from DFT's curvature along a direction that the optimiser's model gave, so its size is a lower limit. Stiff vibrations are the harmonic ones above 1300 cm⁻¹, of the atoms around the reacting bonds alone. A slab's gap and edges are those of the whole thin slab at its k-points, surface states and underside included, so they aren't the material's own. Where a molecule has no bound empty level, its LUMO is a state of its box. The dipole is the whole cell's, and is positive where its positive end is on top.", "in_order": [{"state": "the surface before the step", "is": "a minimum", "lengths_Å": {"O156–H162": 0.96}, "stiff_vibrations_per_cm": [2991, 3830], "bonded_neighbours_Å": {"O138": "H150 1.00, Ga118 1.88, Ga126 1.93", "O156": "H162 0.96, Ga128 1.86", "H162": "O156 0.96"}, "bader_charges_e": {"O138": -1.3, "O156": -1.25, "H162": 0.57}, "gap_eV": {"r²SCAN+rVV10": 3.46, "HSE06-D3(BJ)": 4.69}, "band_edges_from_the_vacuum_eV": {"r²SCAN+rVV10": {"highest_filled": -6.92, "lowest_empty": -3.46}, "HSE06-D3(BJ)": {"highest_filled": -7.78, "lowest_empty": -3.09}}, "dipole_e_Å": -0.04}, {"state": "the arriving gas", "is": "a molecule of HfCl₄", "lengths_Å": {"Hf169–Cl171": 2.3}, "bonded_neighbours_Å": {"Hf169": "Cl171 2.30, Cl170 2.30, Cl172 2.30, Cl173 2.30", "Cl171": "Hf169 2.30"}, "bader_charges_e": {"Hf169": 2.39, "Cl171": -0.6}, "homo_lumo_gap_eV": {"r²SCAN+rVV10": 5.88, "HSE06-D3(BJ)": 6.82}}, {"state": "the adsorbed complex", "is": "a minimum off the path, the lowest that was found with the gas whole, which may lie at another site", "energy_eV": -2.58, "lengths_Å": {"Hf169–Cl171": 2.49, "Hf169–O157": 2.18, "Hf169–O160": 2.18}, "stiff_vibrations_per_cm": [3301, 3822], "bonded_neighbours_Å": {"O157": "H163 1.00, Ga141 1.82, Hf169 2.18", "O160": "H165 1.00, Ga144 1.83, Hf169 2.18", "Hf169": "O157 2.18, O160 2.18, Cl172 2.35, Cl170 2.35, Cl173 2.49, Cl171 2.49", "Cl171": "Hf169 2.49"}, "bader_charges_e": {"O157": -1.32, "O160": -1.32, "Hf169": 2.58, "Cl171": -0.7, "sum over the atoms from the gas": -0.09}, "gap_eV": {"r²SCAN+rVV10": 3.07, "HSE06-D3(BJ)": 4.02}, "dipole_e_Å": -1.21, "other_bonds_since_the_reactants": "O157–Hf169 and O160–Hf169 formed"}, {"state": "the path's start", "is": "a minimum", "energy_eV": -2.09, "lengths_Å": {"H162–Cl171": 2.7, "Hf169–O156": 2.18, "O156–H162": 0.97, "Hf169–O138": 4.68, "Hf169–Cl171": 2.53}, "other_bonds_since_the_reactants": "O159–Hf169 formed"}, {"state": "the saddle", "is": "a saddle", "energy_eV": -0.97, "lengths_Å": {"H162–Cl171": 1.35, "Hf169–O156": 1.94, "O156–H162": 1.63, "Hf169–O138": 4.83, "Hf169–Cl171": 3.66}, "angles_deg": {"O156–H162–Cl171": 166, "Hf169–Cl171–H162": 37, "H162–O156–Hf169": 98, "Cl171–Hf169–O156": 54}, "imaginary_wavenumber_per_cm": 144, "stiff_vibrations_per_cm": [2002, 3726], "bonded_neighbours_Å": {"O138": "H150 0.97, Ga118 1.88, Ga126 1.93", "O156": "Ga128 1.89, Hf169 1.94", "H162": "Cl171 1.35", "Hf169": "O156 1.94, O159 2.33, Cl173 2.35, Cl170 2.36, Cl172 2.37", "Cl171": "H162 1.35"}, "bader_charges_e": {"O138": -1.27, "O156": -1.28, "H162": 0.4, "Hf169": 2.52, "Cl171": -0.43}, "gap_eV": {"r²SCAN+rVV10": 3.47, "HSE06-D3(BJ)": 4.51}, "dipole_e_Å": -0.74, "other_bonds_since_the_reactants": "O159–Hf169 formed"}, {"state": "the path's end", "is": "a minimum", "energy_eV": -0.98, "lengths_Å": {"H162–Cl171": 1.32, "Hf169–O156": 1.93, "O156–H162": 1.8, "Hf169–O138": 4.72, "Hf169–Cl171": 3.72}, "stiff_vibrations_per_cm": [2386, 3628], "bonded_neighbours_Å": {"O138": "H150 0.97, Ga118 1.88, Ga126 1.94", "O156": "Ga128 1.89, Hf169 1.93", "H162": "Cl171 1.32", "Hf169": "O156 1.93, O159 2.34, Cl173 2.36, Cl170 2.37, Cl172 2.37", "Cl171": "H162 1.32"}, "bader_charges_e": {"O138": -1.27, "O156": -1.29, "H162": 0.37, "Hf169": 2.52, "Cl171": -0.38}, "gap_eV": {"r²SCAN+rVV10": 3.47, "HSE06-D3(BJ)": 4.51}, "dipole_e_Å": -0.73, "other_bonds_since_the_reactants": "O159–Hf169 formed"}, {"state": "the surface after the step", "is": "a minimum", "lengths_Å": {"Hf169–O156": 1.88, "Hf169–O138": 4.37}, "stiff_vibrations_per_cm": [3532], "bonded_neighbours_Å": {"O138": "H150 0.98, Ga118 1.88, Ga126 1.96", "O156": "Ga128 1.86, Hf169 1.88", "Hf169": "O156 1.88, O159 2.26, Cl170 2.36, Cl173 2.39, Cl172 2.44"}, "bader_charges_e": {"O138": -1.28, "O156": -1.27, "Hf169": 2.53}, "gap_eV": {"r²SCAN+rVV10": 3.21, "HSE06-D3(BJ)": 4.19}, "band_edges_from_the_vacuum_eV": {"r²SCAN+rVV10": {"highest_filled": -7.63, "lowest_empty": -4.41}, "HSE06-D3(BJ)": {"highest_filled": -8.24, "lowest_empty": -4.05}}, "dipole_e_Å": -0.77, "other_bonds_since_the_reactants": "O159–Hf169 formed"}, {"state": "the leaving gas", "is": "a molecule of HCl", "lengths_Å": {"H162–Cl171": 1.28}, "stiff_vibrations_per_cm": [2971], "bonded_neighbours_Å": {"H162": "Cl171 1.28", "Cl171": "H162 1.28"}, "bader_charges_e": {"H162": 0.29, "Cl171": -0.29}, "homo_lumo_gap_eV": {"r²SCAN+rVV10": 7.77, "HSE06-D3(BJ)": 8.29}}]}, "structures": {"about": "Positions in Å of the reacting groups and the atoms that hold them, with the vacuum along +z. The slab is periodic in its plane, so two bonded atoms may be printed a cell apart. The minima and saddles are r²SCAN+rVV10's.", "the path's start": "Ga118 8.61 7.00 14.11; Ga126 9.02 3.99 15.53; Ga128 11.38 7.86 15.51; O138 8.56 5.92 15.68; H150 7.61 5.97 15.96; O156 10.28 7.89 17.04; O159 9.93 10.84 17.61; H162 9.58 7.22 16.94; Hf169 10.02 8.99 18.90; Cl170 10.03 6.90 20.03; Cl171 7.62 8.61 18.18; Cl172 9.47 10.41 20.68; Cl173 12.41 9.23 18.79", "the saddle": "Ga118 8.59 6.98 14.11; Ga126 9.01 3.94 15.50; Ga128 11.31 7.87 15.51; O138 8.65 5.84 15.60; H150 8.92 6.26 16.43; O156 10.24 8.01 17.07; O159 10.37 10.87 17.64; H162 8.63 7.99 17.31; Hf169 10.75 8.85 18.74; Cl170 10.74 6.79 19.91; Cl171 7.38 7.80 17.78; Cl172 9.28 9.94 20.24; Cl173 13.08 9.21 18.80", "the path's end": "Ga118 8.59 6.98 14.12; Ga126 9.01 3.96 15.51; Ga128 11.32 7.86 15.50; O138 8.65 5.87 15.63; H150 9.12 6.29 16.37; O156 10.23 7.96 17.04; O159 10.37 10.83 17.64; H162 8.46 8.00 17.29; Hf169 10.74 8.78 18.71; Cl170 10.74 6.71 19.86; Cl171 7.26 7.82 17.81; Cl172 9.23 9.84 20.21; Cl173 13.07 9.15 18.77"}, "notes_on_the_results": {"doubts": ["The path's start lies 0.49 eV above the adsorbed complex. No path up to it was converged, so a higher saddle may lie there. Or a much easier way may start from that complex.", "This path's product lies 1.3 eV above the lowest that was found in r²SCAN+rVV10, so the rise to it is this path's alone, and the step's may be far lower."]}, "run_times": ["search for the step's paths with the learned potential PET-MAD and D3(BJ) (173 atoms): 5,280 s on 16 vCPUs (Intel Xeon).", "first guesses at the step's saddles with the learned potential PET-MAD and D3(BJ) (173 atoms): 354 s on 16 vCPUs (Intel Xeon).", "searches for saddles and their ends with a learned potential, and not DFT, 3 runs (173 atoms): 43 to 282 s each on one shared H100.", "turning groups about their bonds, with no energies: 3 s on 4 vCPUs (AMD EPYC).", "relaxations with a learned potential, and not DFT, 2 runs (171 to 173 atoms): 33 to 49 s each on one shared H100.", "checks of the proposed structures with the learned potential PET-MAD and D3(BJ), 2 runs (173 atoms): 73 to 456 s each on 8 vCPUs (AMD EPYC, Intel Xeon).", "r²SCAN+rVV10 relaxation in our DFT code, with the learned potential PET-MAD choosing the steps, 10 runs (168 to 173 atoms): 39 to 183 s each on 16 vCPUs (AMD EPYC, Intel Xeon).", "r²SCAN+rVV10 single point in our DFT code, with a search for lower electronic states, 13 runs (168 to 173 atoms): 55 to 285 s each on 16 vCPUs (AMD EPYC, Intel Xeon).", "r²SCAN+rVV10 relaxation of a molecule in our DFT code, with the learned potential PET-MAD choosing the steps, 2 runs (2 to 5 atoms): 12 to 17 s each on 8 vCPUs (AMD EPYC).", "r²SCAN+rVV10 single point of a molecule in our DFT code, with a search for lower electronic states, 2 runs (2 to 5 atoms): 31 to 39 s each on 8 vCPUs (AMD EPYC, Intel Xeon).", "r²SCAN+rVV10 search for saddles and their ends in our DFT code, with the learned potential PET-MAD choosing the steps (173 atoms): 1,254 s on 16 vCPUs (AMD EPYC).", "search for the lowest product with the learned potential PET-MAD and D3(BJ) (173 atoms): 853 s on 16 vCPUs (AMD EPYC).", "rev-vdW-DF2 single point in our DFT code, with a search for lower electronic states, 2 runs (168 to 171 atoms): 60 to 76 s each on 16 vCPUs (AMD EPYC).", "RPBE single point in our DFT code, with a search for lower electronic states, 2 runs (168 to 171 atoms): 49 to 57 s each on 16 vCPUs (AMD EPYC, Intel Xeon).", "HSE06-D3(BJ) single point in our DFT code, with a search for lower electronic states (171 atoms): 21 s on one H100.", "ωB97M-V single point in our DFT code, with a search for lower electronic states, 2 runs (168 to 171 atoms): 31 to 33 s each on one H200.", "rev-vdW-DF2 single point of a molecule in our DFT code, with a search for lower electronic states, 2 runs (2 to 5 atoms): 13 to 22 s each on 8 vCPUs (AMD EPYC).", "RPBE single point of a molecule in our DFT code, with a search for lower electronic states, 2 runs (2 to 5 atoms): 8 to 12 s each on 8 vCPUs (AMD EPYC).", "HSE06-D3(BJ) single point of a molecule in our DFT code, with a search for lower electronic states, 2 runs (2 to 5 atoms): 12 to 24 s each on 8 vCPUs (AMD EPYC).", "ωB97M-V single point of a molecule in our DFT code, with a search for lower electronic states, 2 runs (2 to 5 atoms): 35 to 49 s each on 8 vCPUs (AMD EPYC).", "HSE06-D3(BJ) single point in our DFT code, with a search for lower electronic states (168 atoms): 18 s on one H200.", "rev-vdW-DF2 single points on 4 structures in our DFT code, with a search for lower electronic states (173 atoms): 236 s on 16 vCPUs (AMD EPYC).", "RPBE single points on 4 structures in our DFT code, with a search for lower electronic states (173 atoms): 226 s on 16 vCPUs (AMD EPYC).", "HSE06-D3(BJ) single points on 4 structures in our DFT code, with a search for lower electronic states (173 atoms): 57 s on one H200.", "ωB97M-V single points on 4 structures in our DFT code, with a search for lower electronic states (173 atoms): 126 s on one H200.", "r²SCAN+rVV10 force constants by finite differences in our DFT code, 5 runs (168 to 173 atoms): 374 to 1,064 s each on 16 vCPUs (AMD EPYC, Intel Xeon).", "r²SCAN+rVV10 force constants by finite differences in our DFT code, 2 runs (2 to 5 atoms): 50 to 82 s each on 8 vCPUs (AMD EPYC)."]}